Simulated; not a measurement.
{"formula": "Ag2WO4", "space_group": "Fd-3m", "property": "each d shell's own U and V, and the gap and moments with them", "method": {"name": "linear response for U and V, starting from the crystal as relaxed in r²SCAN", "program": "dft", "settings": {"element": "W"}, "run_in": "PBEsol+U+V", "as_run": ["The DFT code calculated U and V by linear response in PBEsol, without spin and with no atom moved, and repeated that until they were self-consistent."], "by_quantity": ["band gap: PBEsol with its own U and V"], "in_general": "U, the repulsion within a d shell, and V, that with the ligands' p shells, come from their occupations' response to shifted levels, self-consistently in PBEsol, on the ground state's structure and magnetic order. A U belongs to its functional and orbitals, here the 2+ ions'. Gaps missed measured ones by 0.7 eV on average. A 3d oxide's valence top can be falsely O p, as in LiCoO₂. The DFT code calculates the states, their responses and each U and V. Our own scripts take means, gaps and orbitals' shares from its outputs, and the middle of any V that it gives only as a range.", "caveats": ["U and V are calculated, but the orbitals on which they act were chosen here partly for giving gaps nearer to some measured ones, perhaps including this crystal's."]}, "notes": ["The DFT code calculated U and V by linear response in PBEsol, without spin and with no atom moved, and repeated that until they were self-consistent.", "The d shell is full on Ag, which gets no U, since a full shell barely responds."], "values": {"mean_U_by_linear_response_in_eV": 3.58, "mean_V_to_the_ligands_by_linear_response_in_eV": 1.2, "band_gap_by_PBEsol+U+V_in_eV": 1.48, "largest_moment_of_an_atom_by_PBEsol+U+V_in_μB": 0, "d_share_of_the_valence-band_top_by_PBEsol+U+V_in_%": 62}, "structure": {"origin_choice": 2, "cell": {"a": 9.345}, "sites": [["Ag", "16c", 0, 0, 0], ["W", "8b", 0.375, 0.375, 0.375], ["O", "32e", 0.2646, 0.2646, 0.2646]], "relaxed_in": "r²SCAN", "starting_structure": "a calculated one from the Open Quantum Materials Database"}, "notes_on_the_results": {"notes": ["U: W 3.58 eV. V: W–O 1.20 eV at 1.79 Å.", "Raising the d levels of one W atom drives electrons out of its shell at 0.427 per eV with the potential held, and at 0.174 once the other electrons have responded. U is roughly the difference of those two rates' reciprocals.", "Occupations of the natural d orbitals, out of 1: W, 3.75 electrons, 0.37 × 5 of each spin.", "Band gap: U and V give 1.48 eV, the same U alone gives 1.47 eV, and plain PBEsol gives 1.51 eV.", "Within 0.3 eV of the k-mesh's band edges, the valence band is 61% Ag d and 36% O p, and the conduction band 4% O p and 95% other orbitals. Here d is counted on the 2+ ions' orbitals, and the other orbitals are all the rest, such as s bands and the other cations' empty shells."]}, "run_times": {"this_calculation": ["PBEsol+U+V self-consistent Hubbard parameters by DFPT with ground states and bands (14 atoms, 2×2×2 k-mesh, 4-point q-mesh): 43 s on 16 vCPUs (Intel Xeon)."]}}